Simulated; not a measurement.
{"formula": "Na2SrTa2O7", "space_group": "I4/mmm", "property": "relaxed structure and formation energy", "method": {"name": "r²SCAN", "program": "dft", "known_error": "On oxides and halides in our tests, it missed measured formation enthalpies by 0.07 eV per atom and volumes by 1% on average. Its competing phases and elements may have used any of our builds. Put on one zero, their energies agreed within 0.13 meV per atom in nine of ten, but about one magnetic run in fifty ended in another state."}, "notes": ["A learned potential took the relaxation's first steps, and DFT finished it. No distortion of lower symmetry was looked for, except any that an order of spins or orbitals brings, so the crystal may be unstable against one.", "The values with spin–orbit coupling rest on a further run, with no atom moved. All the others leave it out.", "The hull is built from a list of measured and predicted phases of these elements, in the same method. Most of those were relaxed by a learned potential and then loosely by DFT, which in a few left the potential's cell as it was.", "In our tests the cohesive energies of 22 transition metals missed by 0.4 eV per atom on average, and a compound carries its elements' errors in proportion.", "A label such as O1 counts that element's sites, in the structure's order.", "The formation energy is relative to bcc Na, fcc Sr (ferromagnetic in r²SCAN, unlike the real metal; the moments lower that metal by about 8 meV per Sr atom), bcc Ta and O₂ molecules.", "Our list of phases has no other structure of this formula, so none was compared.", "The gap in r²SCAN is typically 20 to 30% too narrow, by our tests."], "values": {"formation_energy_eV_per_atom": -2.955, "energy_above_hull_meV_per_atom": 16, "cohesive_energy_eV_per_atom": 6.27, "band_gap_eV": 2.61, "gap_is_direct": false, "least_direct_gap_eV": 3.04, "density_g_per_cm3": 6.31, "volume_Å3_per_atom": 13.31, "magnetic_order": "none", "formation_energy_with_spin_orbit_eV_per_atom": -2.952, "band_gap_with_spin_orbit_eV": 2.6, "least_direct_gap_with_spin_orbit_eV": 2.98, "dimensions_of_bonding": 3, "is_polar": false, "nearest_neighbours_Å": {"Ta–O": 1.84, "Na–O": 2.25, "Sr–O": 2.76}, "neighbours": {"Na": "9 O (1 at 2.25, 4 at 2.79 and 4 at 2.88 Å)", "Sr": "12 O (8 at 2.76 and 4 at 2.79 Å) [SrO₁₂ cuboctahedron]", "Ta": "6 O (1 at 1.84, 4 at 1.99 and 1 at 2.12 Å) [TaO₆ octahedron, uneven bonds, angles 84 to 96°]", "O1": "2 Ta at 2.12 Å (180° apart) and 4 Sr at 2.79 Å", "O2": "1 Ta at 1.84 Å and 5 Na (1 at 2.25 and 4 at 2.79 Å)", "O3": "2 Ta at 1.99 Å (168° apart), 2 Sr at 2.76 Å and 2 Na at 2.88 Å"}, "shortest_distances_of_other_pairs_Å": {"Na–Ta": 3.38, "Sr–Ta": 3.51, "Na–Na": 3.55, "Sr–Sr": 3.95, "Ta–Ta": 3.95}, "lowest_mixture_of_other_formulas": [{"formula": "Sr2Ta2O7", "space_group": "Cmcm", "share_of_atoms": 0.458, "formation_energy_eV_per_atom": -3.331, "structure_is_from": "the Materials Project"}, {"formula": "Na3TaO4", "space_group": "C2/m", "share_of_atoms": 0.333, "formation_energy_eV_per_atom": -2.521, "structure_is_by_analogy": true}, {"formula": "NaTaO3", "space_group": "Pnma", "share_of_atoms": 0.208, "formation_energy_eV_per_atom": -2.898, "structure_is_from": "the Materials Project"}], "energy_above_that_mixture_meV_per_atom": 16}, "structure": {"cell": {"a": 3.95, "c": 20.48}, "sites": [["Na", "4e", 0, 0, 0.1966], ["Sr", "2a", 0, 0, 0], ["Ta", "4e", 0, 0, 0.3963], ["O", "2b", 0, 0, 0.5], ["O", "4e", 0, 0, 0.3063], ["O", "8g", 0, 0.5, 0.0939]], "relaxed_in": "r²SCAN", "before_relaxation": {"source": "a calculated one, made by putting other elements into a structure from the Materials Project or the Crystallography Open Database and relaxing it with the learned potential PET-OMat", "space_group": "I4/mmm", "cell": {"a": 3.986, "c": 20.727}, "sites": [["Na", "4e", 0, 0, 0.1971], ["Sr", "2a", 0, 0, 0], ["Ta", "4e", 0, 0, 0.3967], ["O", "2b", 0, 0, 0.5], ["O", "4e", 0, 0, 0.3068], ["O", "8g", 0, 0.5, 0.0937]]}}, "notes_on_the_results": {"notes": ["Through its 9 O, Na shares faces with 4 Na, 1 Sr and 4 Ta, edges with 4 Na, and corners with 4 Na, 4 Sr and 1 Ta. Through its 12 O, Sr shares faces with 2 Na, 4 Sr and 8 Ta, and corners with 8 Na and 4 Sr. Through its 6 O, Ta shares faces with 4 Na and 4 Sr, and corners with 1 Na and 5 Ta (Ta–O–Ta 168 to 180°).", "No moments survive from a start with parallel spins.", "The band gap is indirect, from the zone-boundary point k = (0.5, 0.5, 0) to Γ. The least direct gap lies at Γ. Here k is in the reciprocal axes of the conventional cell."]}, "run_times": {"relaxation_and_ground_state": ["r²SCAN single point, 3 runs (12 atoms): from 8 s (49 k-points) to 14 s (64 k-points, spin-polarised) on 4 vCPUs (Intel Xeon), summing to 34 s.", "r²SCAN relaxation (12 atoms, 64 k-points, 6 steps): 13 s on 4 vCPUs (Intel Xeon).", "r²SCAN single point with band energies, 2 runs (12 atoms, 64 k-points): 12 s (bands at 20 k-points) and 19 s (bands at 56 k-points) on 4 vCPUs (Intel Xeon).", "r²SCAN+SOC single point with band energies (12 atoms, 49 k-points, bands at 9 k-points): 23 s on 4 vCPUs (Intel Xeon).", "Together these used 6.7 vCPU-minutes."]}}